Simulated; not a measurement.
{"formula": "NbFeGe", "space_group": "Amm2", "property": "vacancy", "of": {"defect": "Ge vacancy", "site": ["Ge", "2a", 0, 0, 0.5929], "charge": 0}, "method": {"name": "r²SCAN supercell, relaxed in a fixed cell", "program": "dft", "known_error": "In 25 pure metals the vacancy's energy was 0.3 eV from the measured one on average and up to 1.1 eV off; no alloy or metallic compound was checked, and of magnetic compounds only two oxides, whose O vacancies were 0.3 and 0.9 eV too high."}, "notes": ["It is in an antiferromagnetic supercell of 72 atoms that repeats every 9.7 Å.", "In the compound the chemical potential of Ge is at most its element's, and wherever it is lower, the vacancy costs less by as much.", "An element's sites are numbered in the order in which the structure lists them.", "The remaining notes are on the crystal's structure and ground state.", "r²SCAN puts the magnetic metals Cr, Fe and Co too low in energy beside many of their compounds, so one that has been made can seem unstable, most of all where that element is among its competing phases.", "r²SCAN can give a metal moments that are too large, or that the real one lacks, and can choose the wrong order."], "values": {"formation_energy_with_its_atom_put_in_its_element_eV": 2.02, "the_same_with_no_atom_moved_eV": 2.88, "element_as": "Ge (space group Fd-3m)", "change_of_net_moment_muB": 0.6}, "structure": {"cell": {"a": 3.553, "b": 11.305, "c": 6.566}, "sites": [["Nb", "2a", 0, 0, 0], ["Nb", "4d", 0, 0.204, 0.3844], ["Fe", "2b", 0.5, 0, 0.3408], ["Fe", "4e", 0.5, 0.129, 0.714], ["Ge", "2a", 0, 0, 0.5929], ["Ge", "4e", 0.5, 0.1654, 0.0888]], "relaxed_in": "r²SCAN", "starting_structure": "a calculated one from the Materials Project"}, "ground_state": {"method": "r²SCAN", "program": "dft", "energy_above_hull_meV_per_atom": 19, "magnetic_order": "antiferromagnetic"}, "notes_on_the_results": {"notes": ["Of the sites that DFT relaxed, the cheapest is Ge1.", "Relaxing moves the nearest atoms: 6 Fe by 0.26 Å inwards; 3 Nb by 0.09 Å inwards on average. The distances that shorten by 0.4 Å or more, to under 3.6 Å, are 3 Fe–Fe from 3.55 to 3.09 Å.", "A learned potential (PET-OMat) gave DFT its first guesses, and found no other low minimum by pushing the atoms around this vacancy. Also relaxed: Ge2, 1.02 eV higher (its largest move is Nb's 0.13 Å). That comparison is only on the relaxation's coarser k-points.", "The remaining notes are on the crystal's structure and ground state.", "The crystal's structure is within 0.1 Å of space group P-62m.", "The crystal's relaxation began in space group Ima2 with 18 atoms in the primitive cell, and ended within 0.03 Å of the higher symmetry of space group Amm2.", "The crystal lies 19 meV per atom above another structure of this formula, one from our own calculations in space group P4/nmm."]}, "run_times": {"this_property": ["The learned potential PET-OMat, relaxations of a supercell with a vacancy (71 atoms, 2 defect positions): 71 s on 16 vCPUs (AMD EPYC).", "r²SCAN relaxation in a fixed cell, 3 runs (16 k-points, spin-polarised): from 3.1 min (71 atoms, 6 steps) to 11 min (71 atoms, 5 steps) on 16 vCPUs (Intel Xeon), summing to 18 min.", "r²SCAN single point, 4 runs (spin-polarised): from 85 s (71 atoms, 16 k-points) to 9.5 min (71 atoms, 144 k-points) on 16 vCPUs (Intel Xeon), summing to 16 min.", "r²SCAN single point (36 atoms, 32 k-points, spin-polarised): 35 s on 4 vCPUs (AMD EPYC).", "Together these used 9.3 vCPU-hours.", "Its runs, timed or not, include those on the perfect crystal, but not any shared ones behind its element's energy."]}}